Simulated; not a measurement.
{"formula": "ZrBi", "space_group": "P4/nmm", "property": "relaxed structure and formation energy", "method": {"name": "r²SCAN+rVV10", "program": "dft"}, "notes": ["A learned potential took the relaxation's first steps, and DFT finished it. No distortion of lower symmetry was looked for, except any that an order of spins or orbitals brings, so the crystal may be unstable against one.", "The values with spin–orbit coupling rest on a further run, with no atom moved. All the others leave it out. In our tests on four compounds of Pb, formation energies lay 0.12 eV per atom below measured enthalpies on average without the coupling, and 0.03 below with it.", "The hull is built from a list of measured and predicted phases of these elements, in the same method. Most of those were relaxed by a learned potential and then loosely by DFT, which in a few left the potential's cell as it was.", "In our tests the cohesive energies of 22 transition metals missed by 0.4 eV per atom on average, and a compound carries its elements' errors in proportion.", "Without spin–orbit coupling, which lowers free atoms of Tl, Pb, Bi and Po, the cohesive energy is too high.", "The states at the Fermi level are averaged over about 0.1 eV."], "values": {"formation_energy_eV_per_atom": -0.456, "energy_above_hull_meV_per_atom": 54, "cohesive_energy_eV_per_atom": 4.72, "band_gap_eV": 0.0, "states_at_fermi_level_per_eV_per_atom": 0.55, "unenhanced_sommerfeld_coefficient_mJ_per_K2_per_mol_of_atoms": 1.29, "density_g_per_cm3": 9.82, "volume_Å3_per_atom": 25.37, "magnetic_order": "none", "formation_energy_with_spin_orbit_eV_per_atom": -0.434, "band_gap_with_spin_orbit_eV": 0.0, "states_at_fermi_level_with_spin_orbit_per_eV_per_atom": 0.59, "dimensions_of_bonding": 3, "is_polar": false, "nearest_neighbours_Å": {"Zr–Bi": 3.01}, "neighbours": {"Zr": "6 Bi (4 at 3.01, 1 at 3.03 and 1 at 3.34 Å) and 4 Zr at 3.45 Å", "Bi": "6 Zr (4 at 3.01, 1 at 3.03 and 1 at 3.34 Å)"}, "shortest_distances_of_other_pairs_Å": {"Bi–Bi": 3.64}, "lowest_mixture_of_other_formulas": [{"formula": "Zr10Bi7", "space_group": "P-31m", "share_of_atoms": 0.654, "formation_energy_eV_per_atom": -0.499, "structure_is_by_analogy": true}, {"formula": "ZrBi2", "space_group": "Pnnm", "share_of_atoms": 0.346, "formation_energy_eV_per_atom": -0.387, "structure_is_from": "the Materials Project"}], "energy_above_that_mixture_meV_per_atom": 4}, "measured": ["Measured on ZrBi (Cmcm): volume 24.80 Å³/atom (293 K, diffraction)."], "structure": {"origin_choice": 2, "cell": {"a": 3.991, "c": 6.373}, "sites": [["Zr", "2c", 0.25, 0.25, 0.1551], ["Bi", "2c", 0.25, 0.25, 0.6798]], "relaxed_in": "r²SCAN+rVV10", "before_relaxation": {"source": "a calculated one from the Alexandria database", "space_group": "P4/nmm", "origin_choice": 2, "cell": {"a": 3.993, "c": 6.467}, "sites": [["Zr", "2c", 0.25, 0.25, 0.1473], ["Bi", "2c", 0.25, 0.25, 0.6731]]}}, "notes_on_the_results": {"notes": ["The formation energy is relative to ω-Zr (lower in r²SCAN+rVV10 than its usual form) and rhombohedral Bi.", "The crystal lies 54 meV per atom above another structure of this formula, a measured one (COD 8100032) in space group Cmcm. That structure has a formation energy of −0.510 eV per atom and 25.1 Å³ per atom, and is listed with 12 atoms in its primitive cell. On its own mesh of k-points, that structure's gap is zero in r²SCAN+rVV10.", "No lower state came from starting with parallel or opposed spins."], "on_the_method": {"known_error": "On compounds with a large volume per atom in our tests, it missed measured formation enthalpies by 0.06 eV per atom and volumes by 1.7% on average. Its competing phases and elements may have used any of our builds. Put on one zero, their energies agreed within 0.13 meV per atom in nine of ten, but about one magnetic run in fifty ended in another state."}}, "run_times": {"relaxation_and_ground_state": ["The learned potential PET-MAD, first guess at the structure, which DFT may not use (4 atoms): 11 s on 4 vCPUs (AMD EPYC).", "r²SCAN+rVV10 single point, 12 runs: from 3 s (4 atoms, 392 k-points, light settings) to 19 s (8 atoms, 196 k-points, spin-polarised, light settings) on 4 vCPUs, summing to 1.9 min.", "r²SCAN+rVV10 single point (8 atoms, 192 k-points, spin-polarised, light settings): 8 s on 16 vCPUs (AMD EPYC).", "r²SCAN+rVV10 relaxation (4 atoms, 384 k-points, 6 steps): 19 s on 4 vCPUs (Intel Xeon).", "r²SCAN+rVV10 relaxation (4 atoms, 2,016 k-points, 5 steps): 28 s on 16 vCPUs (Intel Xeon).", "r²SCAN+rVV10 single point with band energies (4 atoms, 400 k-points, bands at 209 k-points): 4 s on 4 vCPUs (AMD EPYC).", "r²SCAN+rVV10 single point with density of states (4 atoms, 2,025 k-points): 10 s on 16 vCPUs (Intel Xeon).", "r²SCAN+rVV10+SOC single point with density of states (4 atoms, 2,025 k-points): 28 s on 16 vCPUs (Intel Xeon).", "Together these used 30 vCPU-minutes."]}}